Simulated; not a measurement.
{"formula": "AgBi2IrO6", "space_group": "R3", "property": "plasma frequency and Fermi velocity", "method": {"name": "r²SCAN", "program": "The DFT code and BoltzTraP2 26.3.1", "known_error": "In our tests on 28 metals, its plasma frequencies missed the measured ones by 13% in the median and were mostly too high, most of all in the magnets Fe and FeSn, at 1.7 and 2.6 times the measured."}, "notes": ["BoltzTraP2 interpolated the bands from 6001 irreducible k-points. The sums over the Fermi surface are at 300 K, without spin–orbit coupling. The plasma frequency is Drude's, unscreened. All electrons are taken to have one mean free path λ, which isn't calculated. Correlations that make electrons heavier are left out.", "The remaining notes are on the crystal's structure and ground state.", "r²SCAN puts Cu's and Ag's filled d levels too high, so such a compound's gap is typically 0.8 to 1.5 eV too narrow, and can close."], "caution": "Some of these results are doubtful; see the notes after them.", "values": {"plasma_frequency_eV": 0.59, "rms_fermi_velocity_1e5_m_per_s": 1.53, "resistivity_times_mean_free_path_1e-16_ohm_m2": 229, "lowest_plasma_frequency_eV": 0.41, "highest_plasma_frequency_eV": 0.66, "resistivity_times_mean_free_path_along_best_axis_1e-16_ohm_m2": 186, "resistivity_times_mean_free_path_along_worst_axis_1e-16_ohm_m2": 426}, "structure": {"cell": {"a": 5.768, "c": 14.811}, "sites": [["Ag", "3a", 0, 0, 0], ["Bi", "3a", 0, 0, 0.2277], ["Bi", "3a", 0, 0, 0.7474], ["Ir", "3a", 0, 0, 0.5387], ["O", "9b", 0.0539, 0.3522, 0.1368], ["O", "9b", 0.0704, 0.6734, 0.2898]], "relaxed_in": "r²SCAN", "starting_structure": "a calculated one from the Alexandria database"}, "ground_state": {"method": "r²SCAN", "program": "dft", "energy_above_hull_meV_per_atom": 74, "magnetic_order": "none"}, "notes_on_the_results": {"notes": ["The plasma frequency is 0.66 eV in the ab plane and 0.41 along c, with a root mean square of 0.59. On their own k-mesh, these sums have 0.081 states per eV and atom at the Fermi level.", "The resistivity times λ is 186 × 10⁻¹⁶ Ω m² in the ab plane and 426 along c, with a harmonic mean of 229.", "In this method it has few carriers, whose number rests on a slight overlap of the bands, so these figures are only rough."]}, "run_times": {"this_property": ["r²SCAN single point with band energies (10 atoms, 196 k-points, bands at 90 k-points): 24 s on 4 vCPUs (AMD EPYC).", "r²SCAN single point with band energies, 10 runs (10 atoms, 196 k-points): from 16 s (bands at 294 k-points) to 79 s (bands at 2,001 k-points) on 16 vCPUs (AMD EPYC), summing to 6.7 min.", "BoltzTraP2, band interpolation and Boltzmann transport, 4 runs (10 atoms, 3 bands): from 2 s (90 irreducible k-points) to 21 s (2,036 irreducible k-points) on 4 vCPUs, summing to 30 s.", "BoltzTraP2, band interpolation and Boltzmann transport (10 atoms, 3 bands, 6,001 irreducible k-points): 93 s on 32 vCPUs (AMD EPYC).", "Together these used 2.7 vCPU-hours."]}}